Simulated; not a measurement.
{"formula": "Sr2CaMoO6", "space_group": "Pmmn", "property": "infrared spectrum", "method": {"name": "r²SCAN, from the harmonic vibrations at Γ and the Born charges", "program": "dft", "known_error": "In our tests of r²SCAN on 200 measured infrared and Raman lines of 41 crystals, half of the frequencies were within 1.6% and nine in ten within 7%, soft ones worst, but no intensity was compared with a measurement."}, "notes": ["By symmetry, the optical modes are 10Ag + 4B1g + 8B2g + 8B3g, seen in Raman spectra alone; 9B1u + 7B2u + 7B3u, seen in infrared spectra alone; and 4Au, seen in neither.", "Only a few kinds of bond are examined in naming a mode's motion, so it may also stretch others.", "The lines are at their harmonic, transverse frequencies, and a negative one is imaginary. Stability away from Γ wasn't calculated. Intensities are areas, averaged over directions and for a mole of the formula as it's written. A relative one has the largest as 100, and is null where symmetry forbids the line. Brackets give the direction of the field that is absorbed. Only the main shares of the kinetic energy are given.", "The remaining notes are on the crystal's structure and ground state.", "A real form can lie above another if it is made at high pressure or temperature. DFT can also misrank two forms, as r²SCAN puts rutile above anatase, and hcp Co above bcc.", "The gap in r²SCAN is typically 20 to 30% too narrow, by our tests."], "caution": "Some of these results are doubtful; see the notes after them.", "values": {"infrared_active_lines": 23, "strongest_line_cm-1": null, "as_calculated_for_the_unstable_structure": {"strongest_line_cm-1": 624, "its_intensity_km_per_mol": 1872, "total_intensity_km_per_mol": 11283, "highest_polar_longitudinal_frequency_cm-1": 846, "lines": [{"frequency_cm-1": -163, "symmetry": "B1g", "relative_intensity": null, "raman_active": true, "kinetic_energy": "O 100%", "motion": "turns MoO₆ groups"}, {"frequency_cm-1": -148, "symmetry": "B2g", "relative_intensity": null, "raman_active": true, "kinetic_energy": "O 100%", "motion": "turns MoO₆ groups"}, {"frequency_cm-1": -141, "symmetry": "B3u (∥ a)", "relative_intensity": 0, "raman_active": false, "kinetic_energy": "O 99%", "motion": "turns MoO₆ groups"}, {"frequency_cm-1": -113, "symmetry": "B3g", "relative_intensity": null, "raman_active": true, "kinetic_energy": "O 91%", "motion": "turns MoO₆ groups"}, {"frequency_cm-1": 5, "symmetry": "B3u (∥ a)", "relative_intensity": 52, "raman_active": false, "kinetic_energy": "O 49%, Sr 46%"}, {"frequency_cm-1": 18, "symmetry": "Au", "relative_intensity": null, "raman_active": false, "kinetic_energy": "Sr 54%, O 46%"}, {"frequency_cm-1": 41, "symmetry": "B2g", "relative_intensity": null, "raman_active": true, "kinetic_energy": "Sr 88%"}, {"frequency_cm-1": 60, "symmetry": "B2u (∥ b)", "relative_intensity": 37, "raman_active": false, "kinetic_energy": "Sr 50%, O 40%"}, {"frequency_cm-1": 63, "symmetry": "B3g", "relative_intensity": null, "raman_active": true, "kinetic_energy": "Sr 98%"}, {"frequency_cm-1": 76, "symmetry": "Ag", "relative_intensity": null, "raman_active": true, "kinetic_energy": "Sr 40%, O 29%, Mo 22%"}, {"frequency_cm-1": 88, "symmetry": "B2g", "relative_intensity": null, "raman_active": true, "kinetic_energy": "O 56%, Mo 34%", "motion": "shifts MoO₆ groups"}, {"frequency_cm-1": 89, "symmetry": "Au", "relative_intensity": null, "raman_active": false, "kinetic_energy": "O 57%, Sr 43%"}, {"frequency_cm-1": 91, "symmetry": "B2u (∥ b)", "relative_intensity": 2, "raman_active": false, "kinetic_energy": "Sr 97%"}, {"frequency_cm-1": 98, "symmetry": "B1g", "relative_intensity": null, "raman_active": true, "kinetic_energy": "Sr 98%"}, {"frequency_cm-1": 100, "symmetry": "Ag", "relative_intensity": null, "raman_active": true, "kinetic_energy": "Sr 93%"}, {"frequency_cm-1": 102, "symmetry": "Ag", "relative_intensity": null, "raman_active": true, "kinetic_energy": "Sr 58%, Mo 19%, O 19%"}, {"frequency_cm-1": 105, "symmetry": "B1u (∥ c)", "relative_intensity": 10, "raman_active": false, "kinetic_energy": "Sr 51%, O 31%, Mo 16%"}, {"frequency_cm-1": 120, "symmetry": "B3g", "relative_intensity": null, "raman_active": true, "kinetic_energy": "Sr 61%, Mo 21%"}, {"frequency_cm-1": 123, "symmetry": "B3u (∥ a)", "relative_intensity": 1, "raman_active": false, "kinetic_energy": "O 98%", "motion": "bends MoO₆ groups"}, {"frequency_cm-1": 147, "symmetry": "B1u (∥ c)", "relative_intensity": 2, "raman_active": false, "kinetic_energy": "Sr 91%"}, {"frequency_cm-1": 149, "symmetry": "B3g", "relative_intensity": null, "raman_active": true, "kinetic_energy": "Mo 42%, Sr 32%, O 17%"}, {"frequency_cm-1": 156, "symmetry": "B2g", "relative_intensity": null, "raman_active": true, "kinetic_energy": "O 77%, Mo 21%", "motion": "bends MoO₆ groups"}, {"frequency_cm-1": 162, "symmetry": "B2u (∥ b)", "relative_intensity": 0, "raman_active": false, "kinetic_energy": "O 89%", "motion": "turns MoO₆ groups"}, {"frequency_cm-1": 175, "symmetry": "B1g", "relative_intensity": null, "raman_active": true, "kinetic_energy": "O 100%", "motion": "bends MoO₆ groups"}, {"frequency_cm-1": 180, "symmetry": "Au", "relative_intensity": null, "raman_active": false, "kinetic_energy": "O 97%"}, {"frequency_cm-1": 205, "symmetry": "B1u (∥ c)", "relative_intensity": 0, "raman_active": false, "kinetic_energy": "O 81%", "motion": "bends MoO₆ groups"}, {"frequency_cm-1": 209, "symmetry": "Ag", "relative_intensity": null, "raman_active": true, "kinetic_energy": "O 79%, Mo 17%", "motion": "bends MoO₆ groups"}, {"frequency_cm-1": 230, "symmetry": "B3u (∥ a)", "relative_intensity": 56, "raman_active": false, "kinetic_energy": "Ca 38%, O 33%, Mo 21%"}, {"frequency_cm-1": 240, "symmetry": "B2g", "relative_intensity": null, "raman_active": true, "kinetic_energy": "Ca 60%, O 37%"}, {"frequency_cm-1": 263, "symmetry": "B2u (∥ b)", "relative_intensity": 63, "raman_active": false, "kinetic_energy": "O 46%, Ca 33%, Mo 17%"}, {"frequency_cm-1": 268, "symmetry": "B3g", "relative_intensity": null, "raman_active": true, "kinetic_energy": "Ca 62%, O 37%"}, {"frequency_cm-1": 278, "symmetry": "Ag", "relative_intensity": null, "raman_active": true, "kinetic_energy": "Ca 55%, O 45%"}, {"frequency_cm-1": 278, "symmetry": "B1u (∥ c)", "relative_intensity": 74, "raman_active": false, "kinetic_energy": "O 55%, Ca 34%", "motion": "bends MoO₆ groups"}, {"frequency_cm-1": 325, "symmetry": "B3u (∥ a)", "relative_intensity": 4, "raman_active": false, "kinetic_energy": "Ca 50%, Mo 42%"}, {"frequency_cm-1": 344, "symmetry": "B1u (∥ c)", "relative_intensity": 2, "raman_active": false, "kinetic_energy": "Ca 51%, Mo 35%"}, {"frequency_cm-1": 345, "symmetry": "B2u (∥ b)", "relative_intensity": 1, "raman_active": false, "kinetic_energy": "Ca 45%, Mo 36%, O 18%"}, {"frequency_cm-1": 360, "symmetry": "Au", "relative_intensity": null, "raman_active": false, "kinetic_energy": "O 100%", "motion": "bends MoO₆ groups"}, {"frequency_cm-1": 371, "symmetry": "B2g", "relative_intensity": null, "raman_active": true, "kinetic_energy": "Mo 34%, O 31%, Ca 27%"}, {"frequency_cm-1": 385, "symmetry": "B2u (∥ b)", "relative_intensity": 4, "raman_active": false, "kinetic_energy": "O 88%", "motion": "bends MoO₆ groups"}, {"frequency_cm-1": 388, "symmetry": "Ag", "relative_intensity": null, "raman_active": true, "kinetic_energy": "O 46%, Ca 27%, Mo 24%", "motion": "bends MoO₆ groups"}, {"frequency_cm-1": 395, "symmetry": "B3g", "relative_intensity": null, "raman_active": true, "kinetic_energy": "O 79%", "motion": "bends MoO₆ groups"}, {"frequency_cm-1": 410, "symmetry": "B1g", "relative_intensity": null, "raman_active": true, "kinetic_energy": "O 99%", "motion": "bends MoO₆ groups"}, {"frequency_cm-1": 411, "symmetry": "Ag", "relative_intensity": null, "raman_active": true, "kinetic_energy": "O 90%", "motion": "bends MoO₆ groups"}, {"frequency_cm-1": 434, "symmetry": "B1u (∥ c)", "relative_intensity": 3, "raman_active": false, "kinetic_energy": "O 96%", "motion": "bends MoO₆ groups"}, {"frequency_cm-1": 458, "symmetry": "B3g", "relative_intensity": null, "raman_active": true, "kinetic_energy": "O 75%", "motion": "bends MoO₆ groups"}, {"frequency_cm-1": 540, "symmetry": "B2g", "relative_intensity": null, "raman_active": true, "kinetic_energy": "O 99%", "motion": "stretches Mo–O antisymmetrically"}, {"frequency_cm-1": 552, "symmetry": "Ag", "relative_intensity": null, "raman_active": true, "kinetic_energy": "O 99%", "motion": "stretches Mo–O antisymmetrically"}, {"frequency_cm-1": 554, "symmetry": "B3u (∥ a)", "relative_intensity": 26, "raman_active": false, "kinetic_energy": "O 99%", "motion": "stretches Mo–O antisymmetrically"}, {"frequency_cm-1": 607, "symmetry": "B1u (∥ c)", "relative_intensity": 82, "raman_active": false, "kinetic_energy": "O 94%", "motion": "stretches Mo–O antisymmetrically"}, {"frequency_cm-1": 624, "symmetry": "B2u (∥ b)", "relative_intensity": 100, "raman_active": false, "kinetic_energy": "O 93%", "motion": "stretches Mo–O antisymmetrically"}, {"frequency_cm-1": 638, "symmetry": "B3g", "relative_intensity": null, "raman_active": true, "kinetic_energy": "O 88%", "motion": "stretches Mo–O antisymmetrically"}, {"frequency_cm-1": 651, "symmetry": "Ag", "relative_intensity": null, "raman_active": true, "kinetic_energy": "O 93%", "motion": "stretches Mo–O antisymmetrically"}, {"frequency_cm-1": 656, "symmetry": "B3u (∥ a)", "relative_intensity": 74, "raman_active": false, "kinetic_energy": "O 91%", "motion": "stretches Mo–O antisymmetrically"}, {"frequency_cm-1": 657, "symmetry": "B2g", "relative_intensity": null, "raman_active": true, "kinetic_energy": "O 90%", "motion": "stretches Mo–O antisymmetrically"}, {"frequency_cm-1": 742, "symmetry": "B1u (∥ c)", "relative_intensity": 4, "raman_active": false, "kinetic_energy": "O 99%", "motion": "stretches Mo–O antisymmetrically"}, {"frequency_cm-1": 833, "symmetry": "B1u (∥ c)", "relative_intensity": 5, "raman_active": false, "kinetic_energy": "O 100%", "motion": "stretches Mo–O symmetrically"}, {"frequency_cm-1": 844, "symmetry": "Ag", "relative_intensity": null, "raman_active": true, "kinetic_energy": "O 100%", "motion": "stretches Mo–O symmetrically"}]}}, "structure": {"origin_choice": 2, "cell": {"a": 5.759, "b": 8.22, "c": 6.008}, "sites": [["Sr", "4e", 0.25, 0.0132, 0.2032], ["Ca", "2a", 0.25, 0.25, 0.7278], ["Mo", "2b", 0.25, 0.75, 0.7586], ["O", "4e", 0.25, 0.5188, 0.7787], ["O", "4f", 0.5058, 0.25, 0.4444], ["O", "4f", 0.5202, 0.25, 0.9977]], "relaxed_in": "r²SCAN", "starting_structure": "a calculated one from the Materials Project"}, "ground_state": {"method": "r²SCAN", "program": "dft", "energy_above_hull_meV_per_atom": 63, "magnetic_order": "none"}, "notes_on_the_results": {"notes": ["The second strongest line, at 607 cm⁻¹, is 82% as strong as the strongest, so a small error could make them change places. No line or strength counts as a value, since the structure is unstable.", "The Born charges, as means over directions and each element's atoms, are 2.50 for Sr, 3.18 for Ca, 7.03 for Mo and −2.54 for O. A line's dipole needn't follow from the mean Born charges, since their principal values run from −4.34 to −1.51 for O.", "An imaginary frequency means that in r²SCAN the crystal would distort along that vibration. Moving the atoms along the vibration at 163i cm⁻¹ would lower the space group to P2/c.", "The remaining notes are on the crystal's structure and ground state.", "The crystal's relaxation began in space group Pmm2 with 20 atoms in the primitive cell, and ended within 0.03 Å of the higher symmetry of space group Pmmn.", "The crystal lies 63 meV per atom above another structure of this formula, a measured one (COD 1536764) in space group P2_1/c."]}, "run_times": {"this_property": ["r²SCAN DFPT Γ-point phonons, permittivity and Born charges with their ground state (20 atoms, 72 k-points, further k-points of its own for the field's response): 83 s on 16 vCPUs (AMD EPYC)."]}}